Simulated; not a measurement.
{"material": "amorphous Si₇₄Ca₂₆ oxide", "family": "silicate glasses and oxynitrides", "design": {"base": "Si", "second": "Ca", "second_percent": 26, "third": null, "third_percent": 0, "fourth": null, "fourth_percent": 0, "nitrogen": 0}, "nominal_atomic_percent": {"Ca": 9.49, "O": 63.5, "Si": 27.01}, "method": "One cell of this glass, which learned potentials quenched from the melt and DFT then relaxed. One cell's values scatter about the glass's. Springs kept the hot anions from pairing. So fast a quench leaves more disorder than a real glass has, and the composition may really crystallise or unmix. VASP then calculated the cells in r²SCAN+rVV10 at one k-point, without spin. A cell counts as relaxed if no force is over 0.15 eV/Å. A learned potential proposes how the ions follow a strain or a field, and directions in which it slides are pinned. That can leave one cell's modulus a fifth too high. The moduli are Voigt's averages, an upper bound. Neighbours are counted within 1.32 times the cation's usual distance to its three nearest anions, and their means are over the cations. The mean bond length averages each kind of bond's median. The formation energy is from the elements' crystals and molecules, whose runs had their own cutoff and k-meshes, with no correction. The electrons' responses are plain r²SCAN's. The spectrum is of independent electrons on a finer mesh, with the empty bands raised by HSE06's shift. Tauc's line is fitted where α is 30,000 to 200,000 per cm, and no gap is given where it ends well below the cells' lowest transitions. The index is at 633 nm, from ε∞ in a finite field, with that spectrum's dispersion.", "check_against_measurements": {"summary": "Against measurements on dense films and bulk glasses of oxides and oxynitrides, this method's mean error, and its root-mean-square error in a change, were: density 1% low and 5% (45 cases); Young's modulus 18% low and 21% (29 cases); index 1% high and 3% (34 cases); dielectric constant κ 3% low and 37% (76 cases); Tauc gap 13% low and 23% (31 cases, and 1 with no value). Over amorphous materials of all sorts, they were 1% high and 2% for 50 bond lengths, and 1% high and 13% for 53 coordination numbers. No formation energy or thermal conductivity was compared.", "properties": {"density": {"bar": "met", "least_change_taken_as_resolved": "12%"}, "Young's modulus": {"bar": "missed, with an error in a change of 21% (23% among films), against a bar of 11% and 64% for predicting no change", "least_change_taken_as_resolved": "26%"}, "refractive index": {"bar": "missed, with an error in a change of 4.1% among films, against a bar of 3.5% and 19% for predicting no change", "least_change_taken_as_resolved": "7%"}, "dielectric constant κ": {"bar": "missed, with an error in a change of 37% (45% among films), against a bar of 15% and 90% for predicting no change", "least_change_taken_as_resolved": "45%"}, "Tauc gap": {"bar": "missed, with an error in a change of 23%, against a bar of 9% and 39% for predicting no change", "least_change_taken_as_resolved": "26%"}, "mean bond length": {"bar": "missed, with an error in a change of 2.7% among films, against a bar of 2% and 22% for predicting no change", "least_change_taken_as_resolved": "4%"}, "mean coordination number": {"bar": "missed, with an error in a change of 13% (15% among films), against a bar of 10% and 69% for predicting no change", "least_change_taken_as_resolved": "17%"}}}, "atoms_in_the_cell": {"Ca": 10, "O": 64, "Si": 27}, "density_g_per_cm3": 2.629, "youngs_modulus_gpa": 64.398, "mean_coordination": 4.568, "mean_bond_length_angstrom": 1.882, "formation_energy_ev_per_atom": -3.069, "static_dielectric_constant": 6.304, "refractive_index": 1.576, "tauc_gap_ev": 6.589, "bulk_modulus_gpa": 59.64, "shear_modulus_gpa": 24.392, "electronic_dielectric_constant": 2.451, "hse06_gap_between_levels_at_gamma_ev": 5.633, "failures": [], "structure_from_the_learned_potential": {"cubic_cell_side_angstrom": 11.137, "positions_angstrom": {"Ca": [[10.863, 5.136, 2.408], [5.204, 10.941, 9.177], [10.471, 8.697, 3.692], [7.706, 6.149, 4.824], [9.591, 5.44, 9.789], [1.12, 10.774, 9.423], [0.647, 10.084, 6.25], [7.255, 3.253, 10.401], [8.153, 0.142, 6.321], [2.462, 6.624, 4.783]], "O": [[9.247, 3.24, 9.42], [2.048, 0.256, 7.358], [1.479, 8.922, 0.079], [4.0, 4.495, 2.5], [1.34, 4.18, 9.807], [7.065, 8.051, 6.469], [1.664, 4.67, 3.649], [2.144, 9.119, 4.815], [4.022, 9.113, 0.85], [0.362, 0.667, 0.079], [10.135, 8.762, 10.605], [4.833, 8.342, 7.938], [10.639, 4.495, 6.397], [8.49, 8.247, 3.183], [6.324, 10.377, 7.296], [8.896, 4.607, 0.919], [6.647, 2.164, 6.148], [10.17, 6.187, 4.332], [4.634, 6.591, 1.196], [8.452, 7.776, 8.86], [8.391, 3.816, 5.21], [11.114, 7.321, 1.664], [4.47, 1.454, 7.694], [2.249, 2.854, 7.474], [10.291, 1.259, 2.447], [8.209, 1.388, 4.33], [3.836, 4.38, 11.036], [6.459, 5.37, 6.769], [10.598, 2.452, 4.668], [6.147, 4.289, 4.486], [9.393, 9.323, 6.778], [9.112, 0.571, 8.985], [6.792, 1.09, 10.175], [0.58, 7.013, 6.232], [6.214, 8.448, 2.058], [0.253, 1.866, 8.754], [3.247, 10.24, 9.823], [10.225, 10.906, 4.674], [7.64, 3.321, 2.845], [2.587, 2.207, 10.09], [3.367, 7.568, 9.982], [0.092, 6.435, 8.765], [4.81, 5.817, 8.711], [3.035, 2.199, 3.039], [0.987, 8.897, 8.096], [4.489, 3.705, 6.404], [3.938, 10.873, 3.591], [7.388, 6.07, 2.522], [9.506, 2.119, 6.986], [5.993, 3.435, 8.467], [1.749, 3.666, 1.287], [8.904, 0.351, 0.529], [5.618, 1.853, 3.854], [10.738, 9.89, 1.721], [7.641, 9.805, 10.149], [3.356, 1.453, 5.393], [6.197, 4.429, 0.951], [4.806, 9.212, 5.436], [7.366, 5.346, 9.399], [4.471, 6.198, 5.258], [9.125, 6.628, 6.657], [2.609, 6.821, 7.621], [8.081, 7.585, 0.437], [3.853, 8.178, 3.242]], "Si": [[3.031, 8.967, 10.727], [3.643, 9.44, 4.31], [7.616, 7.649, 2.024], [2.585, 3.725, 2.751], [1.033, 7.324, 7.884], [4.683, 4.995, 1.145], [5.732, 9.004, 6.742], [10.429, 0.315, 1.144], [8.562, 8.488, 10.311], [3.91, 7.133, 8.527], [9.762, 3.251, 5.804], [9.813, 1.166, 3.981], [9.784, 2.023, 8.602], [1.556, 2.804, 8.913], [2.416, 3.613, 10.945], [4.099, 1.338, 3.952], [8.555, 8.065, 7.238], [4.68, 8.061, 1.854], [5.26, 4.919, 5.668], [10.459, 6.038, 5.905], [8.116, 0.224, 10.279], [5.475, 2.627, 7.134], [0.037, 8.62, 0.743], [7.046, 2.773, 4.394], [6.219, 5.101, 8.362], [7.598, 4.572, 1.859], [2.968, 1.462, 6.937]]}}, "structure_relaxed_by_dft": {"cubic_cell_side_angstrom": 11.13, "positions_angstrom": {"Ca": [[10.85, 5.133, 2.402], [5.201, 10.935, 9.17], [10.485, 8.69, 3.685], [7.706, 6.138, 4.824], [9.6, 5.423, 9.793], [1.123, 10.776, 9.418], [0.644, 10.085, 6.25], [7.248, 3.254, 10.406], [8.146, 0.138, 6.309], [2.463, 6.61, 4.801]], "O": [[9.237, 3.223, 9.435], [2.038, 0.271, 7.352], [1.474, 8.922, 0.071], [3.988, 4.504, 2.5], [1.331, 4.186, 9.796], [7.055, 8.04, 6.465], [1.656, 4.666, 3.658], [2.13, 9.113, 4.813], [4.028, 9.115, 0.845], [0.363, 0.682, 0.069], [10.117, 8.747, 10.599], [4.826, 8.34, 7.935], [10.634, 4.486, 6.41], [8.496, 8.229, 3.199], [6.32, 10.373, 7.288], [8.894, 4.618, 0.918], [6.639, 2.152, 6.138], [10.167, 6.162, 4.33], [4.645, 6.597, 1.186], [8.431, 7.758, 8.856], [8.383, 3.811, 5.217], [11.109, 7.318, 1.669], [4.461, 1.46, 7.697], [2.25, 2.872, 7.448], [10.288, 1.263, 2.445], [8.209, 1.386, 4.329], [3.829, 4.39, 11.028], [6.461, 5.369, 6.766], [10.595, 2.445, 4.673], [6.141, 4.284, 4.478], [9.384, 9.318, 6.787], [9.13, 0.55, 8.985], [6.798, 1.098, 10.14], [0.577, 7.016, 6.228], [6.211, 8.453, 2.086], [0.26, 1.876, 8.739], [3.243, 10.242, 9.811], [10.221, 10.89, 4.672], [7.649, 3.32, 2.846], [2.598, 2.215, 10.068], [3.361, 7.565, 9.98], [0.087, 6.432, 8.754], [4.813, 5.813, 8.713], [3.037, 2.195, 3.032], [0.993, 8.898, 8.094], [4.489, 3.711, 6.402], [3.932, 10.862, 3.58], [7.375, 6.068, 2.526], [9.489, 2.113, 6.991], [6.0, 3.434, 8.46], [1.744, 3.667, 1.286], [8.896, 0.35, 0.53], [5.625, 1.848, 3.839], [10.726, 9.888, 1.713], [7.628, 9.796, 10.142], [3.376, 1.454, 5.387], [6.191, 4.421, 0.959], [4.795, 9.202, 5.428], [7.376, 5.343, 9.399], [4.482, 6.212, 5.258], [9.117, 6.622, 6.649], [2.606, 6.814, 7.613], [8.058, 7.582, 0.447], [3.834, 8.168, 3.234]], "Si": [[3.029, 8.968, 10.719], [3.63, 9.434, 4.303], [7.61, 7.648, 2.037], [2.579, 3.721, 2.754], [1.033, 7.324, 7.875], [4.679, 5.0, 1.145], [5.723, 8.996, 6.733], [10.427, 0.322, 1.14], [8.544, 8.472, 10.305], [3.908, 7.125, 8.526], [9.756, 3.244, 5.809], [9.812, 1.161, 3.978], [9.782, 2.014, 8.603], [1.562, 2.814, 8.894], [2.41, 3.618, 10.935], [4.106, 1.333, 3.939], [8.543, 8.053, 7.238], [4.679, 8.064, 1.856], [5.261, 4.923, 5.661], [10.455, 6.028, 5.908], [8.115, 0.219, 10.27], [5.472, 2.627, 7.13], [0.035, 8.615, 0.737], [7.045, 2.768, 4.392], [6.225, 5.102, 8.359], [7.595, 4.571, 1.864], [2.967, 1.471, 6.924]]}}, "run_times": ["melt and quench on the learned potential PET-MAD-S 1.6 (with VASP's single points, to correct its pressure), 6 runs (99 to 101 atoms): 3,902 to 8,091 s each on 4 vCPUs (AMD EPYC, Intel Xeon).", "r²SCAN+rVV10 relaxation in VASP, 6 runs (99 to 101 atoms): 287 to 1,727 s each on 16 vCPUs (AMD EPYC, Intel Xeon).", "r²SCAN response to a field in VASP, 4 runs (99 to 101 atoms): 1,372 to 2,010 s each on 16 vCPUs (AMD EPYC).", "r²SCAN+rVV10 force constants in VASP, 4 runs (99 to 101 atoms): 505 to 826 s each on 16 vCPUs (AMD EPYC).", "r²SCAN+rVV10 elastic constants in VASP, 6 runs (99 to 101 atoms): 787 to 1,549 s each on 16 vCPUs (AMD EPYC, Intel Xeon).", "HSE06 levels in VASP, 4 runs (99 to 101 atoms): 225 to 303 s each on 16 vCPUs (AMD EPYC, Intel Xeon).", "r²SCAN optical spectrum in VASP, 4 runs (99 to 101 atoms): 447 to 1,911 s each on 16 vCPUs (AMD EPYC, Intel Xeon).", "r²SCAN response to a field in VASP (again, by damped steps, as the Born charges had missed their sum rule), 2 runs (99 to 101 atoms): 1,971 to 1,992 s each on 16 vCPUs (AMD EPYC)."]}